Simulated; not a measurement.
{"what": "The passage of one Ta atom through monolayer h-BN with a six-atom hole (one ring) whose 6 rim atoms each carry one H.", "series": ["Metals through monolayer h-BN with a six-atom hole (one ring) whose 6 rim atoms each carry one H (the metal changes)", "Ta through openings in monolayer h-BN (the opening changes)", "Ta through sheets with a six-atom hole (one ring) whose 6 rim atoms each carry one H (the sheet changes)"], "method": "Plane-wave PAW DFT in our DFT code, with a smooth cutoff about 510 eV, Gaussian smearing of 0.01 eV, a dipole correction and a search for lower electronic states at each minimum and top. Structures, and every value that names no other method, are from r²SCAN+rVV10 on Γ alone, at its own lattice constant. The values of HSE06+rVV10, rev-vdW-DF2, RPBE are single points at those structures, and not their own minima or saddles. HSE06's rVV10 has our DFT code's own fitted damping. RPBE has no dispersion. The periodic cell is neutral, with one guest, and the sheet free-standing, with no substrate, metal film or field. Energies are static, with no zero-point or thermal terms, and with collinear spin and no spin–orbit coupling.", "search": "The learned potential PET-MAD-S 1.6 proposed the structures: it dropped the atom on up to ten spots of each face (or of one, where they're alike) and put it at 16 random places in the sheet, all within 3.5 Å of the defect's middle, and relaxed 1 way through, of which 1 had its minima relaxed in DFT. The minima and tops given here were then relaxed in r²SCAN+rVV10, with every atom free and the cell fixed, the tops by a climbing elastic band. The atom was also dropped into the widest channel, and straight over the potential's best landing, in r²SCAN+rVV10 itself. The path is the lowest over all those hops, which may be joined through copies by symmetry. Hops that looked far lower than the highest weren't climbed. No path was tried on which the atom stays behind in place of one of the sheet's, so a lower route may exist.", "lab_check": "The barriers are unchecked, as we found no measured one for a metal's passage through a known opening. Against related measurements, mostly on supported sheets or bulk crystals, r²SCAN+rVV10 missed two of our marks. Taking a top under the free atom's energy plus 0.3 eV as passable, it gave 4 of 5 reported outcomes (3 of them inferred with DFT's help), but not the only one that was blocked, Au at bilayer silica. For K on graphene it gave a binding 46% (0.46 eV) stronger, and a height just over 7% lower, than those on graphite, against marks of 25% and 7%. It met our marks on 6 bond lengths in graphene's holes (1.2% off on average; 4 are EXAFS fits of N-doped carbon powders) and on adatoms' sites and magnetism (5 of 6 right, but not Co's site).", "known_errors": "The search can miss a lower path or minimum. A second one, with other random starts and twice the effort, moved 5 of 58 random cases' barriers by over 0.1 eV: one down by 0.4 eV (53%), and four up by 8 to 14%. Another learned potential led DFT to a barrier over 0.1 eV lower in 2 of 27 (by 4 to 5%), and to such a deeper minimum in 1 of 28 (by 7% of its binding). Cells about twice as large moved 10 barriers by 0.05 eV on average (1.5% of their mean, but 45% of the smallest), and their binding energies by up to 7%, though the cases that depend most on the k-mesh weren't among them. In 4 cases VASP, on the same structures, differed by up to 0.02 eV in the barrier (at most 8%) and up to 0.13 eV in the binding energy (29% of that one).", "definitions": "A minimum counts if the guest has pulled none of the sheet's atoms from its place and lies within 4.3 Å of the defect's axis, or else only where no other was found. A landing is the lowest such one that an atom dropped from that side relaxed into, which can lie within the sheet, or at which the proposed paths stopped at over 0.5 Å from the middle on that side, if the way from there has the same top. A barrier is the path's top over that landing, so it leaves out the energy to get away again afterwards. The binding energy is the free atom's and the empty sheet's, less that of the deepest minimum that counts, which needn't lie on the path. A height is over the sheet's middle plane, as that lies about the atom. The solid metal is bcc Ta.", "empty_sheet": {"cell": "B33N33H6", "unstrained_lattice_constant_A": 2.499, "faces_are_alike": true, "widest_straight_channel_radius_to_the_nuclei_A": 1.73, "buckling_A": 0.03, "cell_moment_muB": {"r²SCAN+rVV10": 0.0, "HSE06+rVV10": 0.0, "rev-vdW-DF2": 0.0, "RPBE": 0.0}, "highest_filled_and_lowest_empty_level_from_the_upper_vacuum_eV": {"r²SCAN+rVV10": [-6.09, -1.19], "HSE06+rVV10": [-6.64, -1.07]}, "about": "This is the lowest form that was found from starts near the plain cut. One whose atoms have hopped to other sites could be lower.", "largest_move_as_the_opening_relaxed_A": 0.18}, "free_atom_moment_muB": {"r²SCAN+rVV10": 3.0, "HSE06+rVV10": 3.0, "rev-vdW-DF2": 3.0, "RPBE": 3.0}, "outcome": "A trap lies on the path, out of which the atom has to climb about 0.5 eV in r²SCAN+rVV10, more than the barrier from above. In r²SCAN+rVV10 the opening holds the atom 0.9 eV more tightly than the perfect sheet does, so getting away costs more than passing.", "energies": {"barrier_from_above_eV": {"r²SCAN+rVV10": 0.08, "HSE06+rVV10": 0.08, "rev-vdW-DF2": 0.1, "RPBE": 0.12}, "binding_energy_eV": {"r²SCAN+rVV10": 1.66, "HSE06+rVV10": 1.43, "rev-vdW-DF2": 1.55, "RPBE": 0.98}, "top_over_the_free_atom_eV": {"r²SCAN+rVV10": -1.35, "HSE06+rVV10": -1.18, "rev-vdW-DF2": -1.14, "RPBE": -0.55}, "top_over_the_deepest_minimum_eV": {"r²SCAN+rVV10": 0.32, "HSE06+rVV10": 0.25, "rev-vdW-DF2": 0.41, "RPBE": 0.43}, "deepest_minimum_over_the_solid_metal_eV": {"r²SCAN+rVV10": 6.64}, "top_over_the_solid_metal_eV": {"r²SCAN+rVV10": 6.96}, "deepest_minimum_over_an_adatom_on_the_perfect_sheet_eV": {"r²SCAN+rVV10": -0.86, "HSE06+rVV10": -0.75, "rev-vdW-DF2": -0.88, "RPBE": -0.88}, "top_over_an_adatom_on_the_perfect_sheet_eV": {"r²SCAN+rVV10": -0.54, "HSE06+rVV10": -0.5, "rev-vdW-DF2": -0.47, "RPBE": -0.45}}, "agreement": {"barrier_from_above": "The 4 functionals span 0.04 eV, and agree on the sign.", "binding_energy": "The 4 functionals span 0.68 eV (41% of r²SCAN+rVV10's value), and agree on the sign.", "top_over_the_free_atom": "The 4 functionals span 0.80 eV (59% of r²SCAN+rVV10's value), and agree on the sign."}, "landing_from_above": {"height_A": 1.26, "nearest_neighbours_A": {"H": [1.88], "B": [2.19], "N": [2.29]}, "guest_hirshfeld_moment_muB": 2.58, "guest_bader_charge_e": 0.65, "largest_move_of_a_sheet_atom_A": 1.09, "cell_moment_muB": {"r²SCAN+rVV10": 3.0, "HSE06+rVV10": 3.0, "rev-vdW-DF2": 3.0, "RPBE": 3.0}, "highest_filled_and_lowest_empty_level_from_the_upper_vacuum_eV": {"r²SCAN+rVV10": [-3.9, -2.53], "HSE06+rVV10": [-4.3, -2.24]}}, "deepest_minimum": {"height_A": -0.39, "nearest_neighbours_A": {"H": [1.85, 2.04], "B": [2.26], "N": [2.28]}, "guest_hirshfeld_moment_muB": 2.35, "guest_bader_charge_e": 0.83, "largest_move_of_a_sheet_atom_A": 1.33, "cell_moment_muB": {"r²SCAN+rVV10": 3.0, "HSE06+rVV10": 3.0, "rev-vdW-DF2": 3.0, "RPBE": 3.0}, "highest_filled_and_lowest_empty_level_from_the_upper_vacuum_eV": {"r²SCAN+rVV10": [-3.61, -2.41], "HSE06+rVV10": [-3.99, -2.26]}}, "top_of_the_path": {"height_A": 1.06, "nearest_neighbours_A": {"H": [1.8], "B": [2.21], "N": [2.3]}, "guest_hirshfeld_moment_muB": 2.47, "guest_bader_charge_e": 0.76, "sheet_bonds_opened": ["B–H from 1.20 to 1.91 Å"], "largest_move_of_a_sheet_atom_A": 0.93, "cell_moment_muB": {"r²SCAN+rVV10": 3.0, "HSE06+rVV10": 3.0, "rev-vdW-DF2": 3.0, "RPBE": 3.0}, "highest_filled_and_lowest_empty_level_from_the_upper_vacuum_eV": {"r²SCAN+rVV10": [-3.73, -2.63], "HSE06+rVV10": [-4.11, -2.36]}, "energy_of_bending_the_sheet_alone_eV": 3.49}, "lower_minimum_with_an_atom_of_the_sheet_out_of_its_place": {"under_the_deepest_that_counts_eV": 0.16, "height_A": 0.23, "from_the_axis_A": 0.63, "nearest_neighbours_A": {"H": [1.77, 1.84], "N": [2.29], "B": [2.42, 2.58]}, "sheet_bonds_opened": ["B–H from 1.20 to 3.39 Å"]}, "path": {"about": "From above to below, in r²SCAN+rVV10. Energies count from the landing from above, and the images' include the smearing's entropy.", "steps": [{"minimum_eV": 0.0, "height_A": 1.26, "nearest_neighbours_A": {"H": [1.88], "B": [2.19], "N": [2.29]}}, {"hop": "climbed", "top_eV": 0.08, "images_height_A": [1.26, 1.06, 0.42, 0.32, 0.23], "images_eV": [0.0, 0.08, -0.18, -0.14, -0.39], "images_cell_moment_muB": [3.0, 3.0, 3.0, 3.0, 1.0]}, {"minimum_eV": -0.39, "height_A": 0.23, "nearest_neighbours_A": {"H": [1.77, 1.84], "N": [2.29], "B": [2.42, 2.58]}}, {"hop": "climbed", "top_eV": 0.08, "images_height_A": [0.23, 0.24, 0.11, 0.18, 0.01, 0.04, 0.09], "images_eV": [-0.39, -0.38, -0.04, -0.11, 0.08, -0.11, -0.11], "images_cell_moment_muB": [1.0, 1.0, 3.0, 3.0, 3.0, 3.0, 3.0], "its_dips_relaxed": [{"minimum_eV": -0.11, "height_A": 0.14, "nearest_neighbours_A": {"H": [1.86, 2.03], "N": [2.26], "B": [2.32]}}]}, {"minimum_eV": -0.11, "height_A": 0.09, "nearest_neighbours_A": {"H": [1.86, 2.02], "N": [2.25], "B": [2.28]}}, {"hop": "climbed", "top_eV": -0.03, "images_height_A": [0.09, -0.12, -0.36, -0.11, -0.13, -0.23], "images_eV": [-0.11, -0.12, -0.23, -0.03, -0.23, -0.39], "images_cell_moment_muB": [3.0, 3.0, 3.0, 3.0, 3.0, 1.0], "its_dips_relaxed": [{"minimum_eV": -0.23, "height_A": -0.39, "nearest_neighbours_A": {"H": [1.85, 2.04], "B": [2.26], "N": [2.28]}}]}, {"minimum_eV": -0.39, "height_A": -0.23, "nearest_neighbours_A": {"H": [1.77, 1.84], "N": [2.29], "B": [2.42, 2.58]}}, {"hop": "a copy of another by symmetry", "top_eV": 0.08, "images_height_A": [-0.23, -0.32, -0.42, -1.06, -1.26], "images_eV": [-0.39, -0.14, -0.18, 0.08, 0.0], "images_cell_moment_muB": [1.0, 3.0, 3.0, 3.0, 3.0]}, {"minimum_eV": 0.0, "height_A": -1.26, "nearest_neighbours_A": {"H": [1.88], "B": [2.19], "N": [2.29]}}], "crosses_this_far_from_the_axis_A": 0.6, "higher_paths_tops_eV": [0.21]}, "structures": {"about": "Cartesian positions in Å, from r²SCAN+rVV10, of the guest and of 24 of the sheet's atoms about its way.", "cell": [[14.996, 0.0, 0.0], [-7.498, 12.987, 0.0], [0.0, 0.0, 14.0]], "empty": ["B -1.25 3.62 0.00", "N 0.00 2.95 0.00", "B 2.51 -2.89 0.01", "N 2.56 -1.48 0.01", "B 2.53 1.46 0.01", "N 3.75 0.73 0.01", "B 1.25 3.62 0.00", "N 2.51 2.89 0.01", "B 3.76 -0.72 0.01", "N -3.75 0.73 -0.01", "B -2.51 -2.89 -0.01", "N -1.25 -3.62 -0.01", "B -3.76 -0.72 -0.01", "N -2.56 -1.48 -0.02", "B -2.53 1.46 -0.01", "N -2.51 2.89 0.00", "B 0.00 -2.92 0.00", "N 1.25 -3.62 0.00", "H 0.00 -1.73 -0.01", "H -1.69 -0.97 -0.02", "H -1.50 0.86 -0.01", "H 0.00 1.95 0.01", "H 1.50 0.86 0.01", "H 1.69 -0.97 0.02"], "landing_from_above": ["Ta -1.35 -0.24 1.15", "B -1.25 3.62 0.14", "N 0.01 2.96 0.19", "B 2.51 -2.88 0.04", "N 2.55 -1.47 0.10", "B 2.54 1.47 0.14", "N 3.76 0.73 0.12", "B 1.26 3.62 0.16", "N 2.52 2.89 0.15", "B 3.76 -0.72 0.10", "N -3.76 0.71 -0.10", "B -2.51 -2.91 -0.23", "N -1.25 -3.61 -0.18", "B -3.81 -0.70 -0.24", "N -2.54 -1.46 -0.38", "B -2.48 1.41 0.24", "N -2.48 2.88 0.12", "B 0.00 -2.91 -0.14", "N 1.24 -3.60 -0.03", "H -0.02 -1.70 -0.25", "H -1.91 -1.09 -1.08", "H -1.42 0.78 -0.42", "H 0.01 1.95 0.18", "H 1.50 0.87 0.15", "H 1.69 -0.96 0.15"], "deepest_minimum": ["Ta 0.51 -0.56 -0.25", "B -1.25 3.62 -0.13", "N -0.01 2.96 0.01", "B 2.50 -2.93 0.07", "N 2.51 -1.47 0.36", "B 2.52 1.45 0.29", "N 3.75 0.72 0.27", "B 1.24 3.62 0.03", "N 2.49 2.87 0.12", "B 3.77 -0.72 0.24", "N -3.75 0.73 -0.06", "B -2.50 -2.89 0.15", "N -1.24 -3.56 0.11", "B -3.76 -0.72 0.07", "N -2.58 -1.47 0.30", "B -2.54 1.46 -0.23", "N -2.50 2.88 -0.19", "B 0.02 -2.76 -0.04", "N 1.26 -3.60 -0.03", "H -0.15 -1.96 -1.26", "H -1.71 -1.00 0.57", "H -1.50 0.83 -0.45", "H -0.03 1.96 0.15", "H 1.49 0.93 0.75", "H 2.02 -1.32 1.25"], "top_of_the_path": ["Ta -1.14 -0.16 1.05", "B -1.26 3.62 0.12", "N 0.00 2.95 0.08", "B 2.50 -2.88 0.01", "N 2.55 -1.46 0.00", "B 2.53 1.47 -0.04", "N 3.75 0.74 -0.01", "B 1.25 3.62 0.06", "N 2.51 2.90 0.02", "B 3.76 -0.71 0.00", "N -3.76 0.72 0.00", "B -2.52 -2.90 -0.12", "N -1.26 -3.61 -0.09", "B -3.80 -0.70 -0.10", "N -2.55 -1.45 -0.24", "B -2.49 1.42 0.32", "N -2.50 2.88 0.14", "B -0.01 -2.92 -0.07", "N 1.24 -3.60 -0.01", "H -0.02 -1.70 -0.13", "H -1.90 -1.04 -0.92", "H -1.08 0.52 -0.61", "H -0.03 1.95 -0.04", "H 1.50 0.88 -0.11", "H 1.69 -0.94 0.01"]}, "run_times": ["relaxation with r²SCAN+rVV10 in our DFT code (2 atoms): 4 s on 8 vCPUs (AMD EPYC).", "starting structures, relaxed by the learned potential PET-MAD-S 1.6 (72 atoms): 82 s on 4 vCPUs (AMD EPYC).", "r²SCAN+rVV10 relaxations in our DFT code, with searches for lower electronic states, 15 runs (72 to 73 atoms): 33 to 575 s each on 16 vCPUs (AMD EPYC, Intel Xeon).", "a search for resting places and paths, by the learned potential PET-MAD-S 1.6 (73 atoms): 297 s on 8 vCPUs (AMD EPYC).", "r²SCAN+rVV10 climbing elastic band in our DFT code, with a search for lower electronic states at its top, 4 runs (73 atoms): 731 to 2,177 s each on 16 vCPUs (AMD EPYC).", "single points in our DFT code, with searches for lower electronic states, by r²SCAN+rVV10, rev-vdW-DF2, RPBE, 5 runs (1 to 73 atoms): 75 to 233 s each on 16 vCPUs (AMD EPYC).", "HSE06+rVV10 single point in our DFT code, started from r²SCAN+rVV10's, with searches for lower electronic states, 5 runs (1 to 73 atoms): 21 to 24 s each on one H200.", "single points in our DFT code, with searches for lower electronic states, by r²SCAN+rVV10 (72 atoms): 39 s on 16 vCPUs (AMD EPYC).", "r²SCAN+rVV10 relaxation of the solid metal in our DFT code (1 atoms): 22 s on 8 vCPUs (AMD EPYC)."]}